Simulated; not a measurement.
{"formula": "Nb4CS5", "space_group": "C2/m", "property": "relaxed structure and formation energy", "method": {"name": "r²SCAN", "program": "dft", "known_error": "On compounds other than oxides and halides in our tests, it missed measured formation enthalpies by 0.06 eV per atom and volumes by 1.6% on average. Its competing phases and elements may have used any of our builds. Put on one zero, their energies agreed within 0.13 meV per atom in nine of ten, but about one magnetic run in fifty ended in another state."}, "notes": ["A learned potential took the relaxation's first steps, and DFT finished it. No distortion of lower symmetry was looked for, except any that an order of spins or orbitals brings, so the crystal may be unstable against one.", "The hull is built from a list of measured and predicted phases of these elements, in the same method. Most of those were relaxed by a learned potential and then loosely by DFT, which in a few left the potential's cell as it was.", "In our tests the cohesive energies of 22 transition metals missed by 0.4 eV per atom on average, and a compound carries its elements' errors in proportion.", "The states at the Fermi level are averaged over about 0.1 eV.", "A label such as Nb1 counts that element's sites, in the structure's order.", "The formation energy is relative to bcc Nb, graphite and orthorhombic S₈.", "Our list of phases has no other structure of this formula, so none was compared."], "values": {"formation_energy_eV_per_atom": -1.146, "energy_above_hull_meV_per_atom": 57, "cohesive_energy_eV_per_atom": 5.96, "band_gap_eV": 0.0, "states_at_fermi_level_per_eV_per_atom": 0.2, "unenhanced_sommerfeld_coefficient_mJ_per_K2_per_mol_of_atoms": 0.47, "density_g_per_cm3": 5.19, "volume_Å3_per_atom": 17.4, "magnetic_order": "none", "dimensions_of_bonding": 3, "is_polar": false, "nearest_neighbours_Å": {"Nb–C": 2.12, "Nb–S": 2.44}, "neighbours": {"Nb1": "1 C at 2.12 Å, 5 S (2 at 2.46, 2 at 2.49 and 1 at 2.77 Å) and 4 Nb (2 at 3.08 and 2 at 3.09 Å) [NbCS₅ octahedron, uneven bonds, angles 80 to 99°]", "Nb2": "2 C at 2.24 Å, 4 S (1 at 2.44, 1 at 2.54 and 2 at 2.61 Å) and 5 Nb (1 at 2.95, 2 at 3.08 and 2 at 3.09 Å) [NbC₂S₄ octahedron, angles 81 to 98°]", "C": "6 Nb (2 at 2.12 and 4 at 2.24 Å)", "S1": "4 Nb at 2.61 Å", "S2": "4 Nb (2 at 2.49, 1 at 2.54 and 1 at 2.77 Å)", "S3": "3 Nb (1 at 2.44 and 2 at 2.46 Å)"}, "lowest_mixture_of_other_formulas": [{"formula": "Nb2S3", "space_group": "P6_322", "share_of_atoms": 0.833, "formation_energy_eV_per_atom": -1.341, "structure_is_from": "our own calculations"}, {"formula": "Nb6C5", "space_group": "C2/m", "share_of_atoms": 0.122, "formation_energy_eV_per_atom": -0.699, "structure_is_from": "the Materials Project"}, {"formula": "C", "share_of_atoms": 0.044}], "energy_above_that_mixture_meV_per_atom": 57}, "structure": {"cell": {"a": 15.269, "b": 3.377, "c": 6.933, "beta": 103.23}, "sites": [["Nb", "4i", 0.1424, 0, 0.0746], ["Nb", "4i", 0.4988, 0, 0.2119], ["C", "2a", 0, 0, 0], ["S", "2c", 0, 0, 0.5], ["S", "4i", 0.329, 0, 0.1678], ["S", "4i", 0.3381, 0, 0.6616]], "relaxed_in": "r²SCAN", "before_relaxation": {"source": "a calculated one from the Alexandria database", "space_group": "C2/m", "cell": {"a": 15.356, "b": 3.356, "c": 6.994, "beta": 103.06}, "sites": [["Nb", "4i", 0.1428, 0, 0.0742], ["Nb", "4i", 0.4988, 0, 0.2138], ["C", "2a", 0, 0, 0], ["S", "2c", 0, 0, 0.5], ["S", "4i", 0.3285, 0, 0.1702], ["S", "4i", 0.3382, 0, 0.6599]]}}, "notes_on_the_results": {"notes": ["Through its 1 C and 5 S, Nb1 shares edges with 8 Nb, and corners with 2 Nb (Nb–C/S–Nb 174 to 180°). Through its 2 C and 4 S, Nb2 shares edges with 8 Nb, and corners with 5 Nb (Nb–C/S–Nb 174 to 180°).", "No lower state came from starting with parallel or opposed spins.", "Its electrons could fill whole bands, but these overlap the next by at least 1.70 eV."]}, "run_times": {"relaxation_and_ground_state": ["The learned potential PET-MAD, first guess at the structure, which DFT may not use (10 atoms): 20 s on 4 vCPUs (Intel Xeon).", "r²SCAN single point, 2 runs (10 atoms): 8 s (192 k-points, light settings) and 10 s (60 k-points, spin-polarised) on 4 vCPUs (AMD EPYC).", "r²SCAN single point, 9 runs: from 7 s (10 atoms, 192 k-points, spin-polarised, light settings) to 18 s (20 atoms, 96 k-points, spin-polarised, light settings) on 16 vCPUs (AMD EPYC), summing to 98 s.", "r²SCAN relaxation (10 atoms, 240 k-points, 7 steps): 12 s on 16 vCPUs (AMD EPYC).", "r²SCAN single point with band energies (10 atoms, 288 k-points, bands at 348 k-points): 10 s on 16 vCPUs (AMD EPYC).", "Together these used 35 vCPU-minutes."]}}